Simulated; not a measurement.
{"formula": "CaAg2GeSe4", "space_group": "I222", "property": "Seebeck coefficient against doping and temperature", "of": {"carriers": "electrons"}, "method": {"name": "Boltzmann equation at a constant relaxation time, on HSE06's bands with spin–orbit coupling, as our own script fitted them to its levels and r²SCAN's", "program": "The DFT code and BoltzTraP2 26.3.1", "known_error": "In our tests on 16 doped crystals with gaps under 1 eV in r²SCAN, it missed 66 measured coefficients by 20 μV/K in the median, and nine in ten by under 70."}, "notes": ["BoltzTraP2 interpolated the bands from 179 k-points that symmetry leaves distinct, and misses further points near the edges by about 1 meV.", "The undoped values hang on the gap, and the coefficient above all on the assumption that electrons and holes have the same relaxation time. At 300 and 600 K they hold only for a perfect crystal, since a real one's defects can outnumber so few carriers. At 300 K the coefficient can be tens of μV/K off, since the sums count no state over 18 kT from the Fermi level.", "Each mass is that of one parabolic band with as many electrons and the same conductivity or Seebeck coefficient. Those are of the electrons alone, and count the undoped crystal's own among them.", "The values without an axis are for grains of all orientations side by side.", "While one sign of carrier conducts, the coefficient depends on how the relaxation time changes with energy, and not on its length. The second set of values has scattering in proportion to the density of states, which in doped crystals missed measurements by more, nearly always falling short, and sometimes had the wrong sign.", "Doping only moves the Fermi level in the static crystal's bands, which is crude at 10²¹ per cm³. Phonon drag and polarons are left out, and whether the crystal can be so doped or so heated isn't calculated.", "The remaining notes are on the crystal's structure and ground state.", "r²SCAN+rVV10 puts Cu's and Ag's filled d levels too high, so such a compound's gap is typically 0.6 to 1.1 eV too narrow, and can close."], "caution": "Some of these results are doubtful; see the notes after them.", "values": {"net_doping_per_cm3": [1e+18, 1e+19, 1e+20, 1e+21], "seebeck_coefficient_microvolt_per_K": {"300 K": [-319, -155, -66, null], "600 K": [-450, -265, -123, null], "900 K": [-341, -338, -176, -89]}, "seebeck_coefficient_with_scattering_by_density_of_states_microvolt_per_K": {"300 K": [-246, -72, -27, null], "600 K": [-346, -161, -51, null], "900 K": [-267, -226, -80, 23]}, "seebeck_coefficient_by_axis_microvolt_per_K": {"a": {"300 K": [-316, -150, -64, null], "600 K": [-444, -259, -120, null], "900 K": [-359, -335, -176, -93]}, "b": {"300 K": [-328, -168, -71, null], "600 K": [-467, -280, -128, null], "900 K": [-446, -349, -179, -82]}, "c": {"300 K": [-318, -154, -65, null], "600 K": [-447, -264, -121, null], "900 K": [-246, -334, -174, -91]}}, "conductivity_over_relaxation_time_1e18_per_ohm_m_s": {"300 K": [0.13, 1.2, 8.7, null], "600 K": [0.1, 0.99, 8.2, null], "900 K": [0.13, 0.85, 7.4, 46]}, "conductivity_over_relaxation_time_by_axis_1e18_per_ohm_m_s": {"a": {"300 K": [0.19, 1.7, 12, null], "600 K": [0.15, 1.4, 11, null], "900 K": [0.17, 1.2, 10, 65]}, "b": {"300 K": [0.074, 0.72, 6.5, null], "600 K": [0.068, 0.67, 6.1, null], "900 K": [0.081, 0.6, 5.5, 33]}, "c": {"300 K": [0.11, 1.1, 7.7, null], "600 K": [0.093, 0.89, 7.2, null], "900 K": [0.12, 0.76, 6.5, 39]}}, "undoped_seebeck_coefficient_microvolt_per_K": {"300 K": -193, "600 K": -71, "900 K": -30}, "undoped_seebeck_coefficient_with_scattering_by_density_of_states_microvolt_per_K": {"300 K": -546, "600 K": -164, "900 K": -29}, "undoped_seebeck_coefficient_by_axis_microvolt_per_K": {"a": {"300 K": -324, "600 K": -133, "900 K": -72}, "b": {"300 K": -565, "600 K": -356, "900 K": -273}, "c": {"300 K": 117, "600 K": 122, "900 K": 121}}, "undoped_conductivity_over_relaxation_time_1e18_per_ohm_m_s": {"300 K": 4.8e-06, "600 K": 0.0062, "900 K": 0.091}, "undoped_conductivity_over_relaxation_time_by_axis_1e18_per_ohm_m_s": {"a": {"300 K": 6.6e-06, "600 K": 0.0084, "900 K": 0.12}, "b": {"300 K": 2.2e-06, "600 K": 0.0031, "900 K": 0.046}, "c": {"300 K": 5.5e-06, "600 K": 0.0073, "900 K": 0.11}}, "undoped_carriers_of_each_sign_per_cm3": {"300 K": 22000000000000.0, "600 K": 3.3e+16, "900 K": 5.4e+17}, "fermi_level_above_the_conduction_band_bottom_eV": {"300 K": [-0.02, 0.06, 0.2, null], "600 K": [-0.12, 0.0, 0.18, null], "900 K": [-0.24, -0.08, 0.14, 0.47]}, "conductivity_mass_in_electron_masses": {"300 K": [0.23, 0.24, 0.33, null], "600 K": [0.27, 0.28, 0.34, null], "900 K": [0.33, 0.33, 0.38, 0.62]}, "seebeck_mass_in_electron_masses": {"300 K": [0.26, 0.3, 0.48, null], "600 K": [0.36, 0.38, 0.5, null], "900 K": [0.46, 0.47, 0.56, 1.1]}, "highest_power_factor_over_relaxation_time_1e10_W_per_m_K2_s": {"300 K": 6.3, "600 K": 23, "900 K": 36}, "doping_at_that_power_factor_per_cm3": {"300 K": 8e+20, "600 K": 1e+21, "900 K": 1e+21}, "seebeck_coefficient_at_that_power_factor_microvolt_per_K": {"300 K": -38, "600 K": -69, "900 K": -89}, "with_a_coefficient_of_at_least_100_microvolt_per_K": {"highest_power_factor_over_relaxation_time_1e10_W_per_m_K2_s": {"300 K": 3.7, "600 K": 12, "900 K": 33}, "doping_at_that_power_factor_per_cm3": {"300 K": 4e+19, "600 K": 1e+20, "900 K": 6e+20}, "seebeck_coefficient_at_that_power_factor_microvolt_per_K": {"300 K": -100, "600 K": -106, "900 K": -101}}, "gap_of_these_bands_eV": 0.63}, "structure": {"cell": {"a": 7.121, "b": 7.367, "c": 7.431}, "sites": [["Ag", "4g", 0, 0.2997, 0], ["Ca", "2b", 0.5, 0, 0], ["Ge", "2c", 0, 0, 0.5], ["Se", "8k", 0.191, 0.1847, 0.3157]], "relaxed_in": "r²SCAN+rVV10", "starting_structure": "a calculated one, made by putting other elements into a structure from the Materials Project or the Crystallography Open Database and relaxing it with the learned potential PET-OMat"}, "ground_state": {"method": "r²SCAN+rVV10", "program": "dft", "energy_above_hull_meV_per_atom": 45, "magnetic_order": "none"}, "notes_on_the_results": {"notes": ["The bands are r²SCAN's, corrected by a fit to HSE06's own levels at 38 k-points. Near the edges the fit misses a point that is left out of it by about 1 meV, on average.", "The bands have a gap of 0.63 eV, against a gap of 0.20 eV in r²SCAN with spin–orbit coupling.", "Within 0.3 eV of their bottom, the conduction bands have minima at Γ (one valley) and at the zone-boundary point k = (0, 0, 1) (one valley, 0.10 eV higher). Here k is in the reciprocal axes of the conventional cell. Valleys with a barrier of under 15 meV between them count as one.", "The undoped crystal's own electrons and holes change the coefficient by 10 μV/K or more up to 10¹⁸ per cm³ at 900 K, and the second set's often at heavier doping and lower temperature too. Those values hang on the gap, and on giving electrons and holes the same relaxation time.", "A null Seebeck coefficient at one doping is where the Fermi level would lie over 0.5 eV beyond the gap, which wasn't calculated.", "The highest power factor is sought among the dopings of 10¹⁷ to 10²¹ per cm³ that give the coefficient the carriers' own sign, and leave the Fermi level within 0.5 eV of the gap. At 300, 600 and 900 K it is still rising at one of those limits. At 300, 600 and 900 K its coefficient is under 100 μV/K in size, so the carriers' own conduction of heat would leave a poor thermoelectric."]}, "run_times": {"this_property": ["r²SCAN single point, 2 runs (8 atoms): 10 s (45 k-points) and 19 s (192 k-points) on 4 vCPUs (AMD EPYC).", "r²SCAN single point with band energies, 2 runs (8 atoms, 108 k-points): 15 s (bands at 8 k-points) and 37 s (bands at 102 k-points) on 4 vCPUs (AMD EPYC).", "r²SCAN+SOC single point with band energies, 6 runs (8 atoms, 108 k-points): from 15 s (bands at 38 k-points) to 37 s (bands at 75 k-points) on 16 vCPUs (AMD EPYC), summing to 2.0 min.", "Gaussian-process model of a hybrid's correction to the bands, 3 runs: 2 s each on 4 vCPUs (AMD EPYC), summing to 6 s.", "HSE06+SOC single point with band energies, 2 runs (8 atoms, 3×3×3 k-mesh, light settings): 76 s (bands at 12 k-points) and 3.2 min (bands at 18 k-points) on 16 vCPUs (AMD EPYC).", "BoltzTraP2, band interpolation and Boltzmann transport (8 atoms, 6 bands, 179 irreducible k-points): 10 s on 4 vCPUs (AMD EPYC).", "BoltzTraP2, band interpolation and search for valleys (8 atoms, 6 bands, 179 irreducible k-points): 13 s on 4 vCPUs (AMD EPYC).", "Together these used 1.9 vCPU-hours."]}}